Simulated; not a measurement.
{"formula": "Cs2MgSn3Se8", "space_group": "P2_12_12_1", "property": "relaxed structure and ground state", "method": {"name": "BEEF-vdW", "program": "VASP 6.6.1", "in_general": "The crystal is relaxed with density functional theory in VASP, a plane-wave PAW code, using BEEF-vdW, a nonlocal van der Waals functional that was trained on molecules, solids and surfaces, with spin. DFT starts from a learned potential's guess (PET-MAD or PET-OMat) where that lies near the starting structure, and from the starting structure too where the guess goes far. A few collinear magnetic orders are tried wherever a moment survives, and the relaxation keeps the starting symmetry unless such an order lowers it. All this is at 0 K, for perfectly ordered crystals, without zero-point energy, spin–orbit coupling or a Hubbard U. VASP gives the energies, forces and stresses, and our own optimiser moves the atoms and the cell, with the stress corrected for the finite cutoff."}, "values": {"volume_Å3_per_atom": 37.73, "density_g_per_cm3": 4.02, "formation_energy_eV_per_atom": -0.787, "band_gap_eV": 1.33, "least_direct_gap_eV": 1.33, "magnetic_order": "none"}, "structure": {"cell": {"a": 8.141, "b": 13.663, "c": 18.993}, "sites": [["Cs", "4a", 0.2432, 0.1948, 0.1548], ["Cs", "4a", 0.2472, 0.869, 0.0548], ["Mg", "4a", 0.0187, 1.0014, 0.3487], ["Sn", "4a", 0.0086, 0.4798, 0.6501], ["Sn", "4a", 0.2301, 0.4393, 0.9827], ["Sn", "4a", 0.2363, 0.4491, 0.3184], ["Se", "4a", 0.0053, 0.1048, 0.9559], ["Se", "4a", 0.0076, 0.1022, 0.7427], ["Se", "4a", 0.0258, 0.8893, 0.2367], ["Se", "4a", 0.032, 0.885, 0.4589], ["Se", "4a", 0.2313, 0.6216, 0.153], ["Se", "4a", 0.2374, 0.6239, 0.9462], ["Se", "4a", 0.2428, 0.8701, 0.8515], ["Se", "4a", 0.247, 0.6333, 0.3556]], "relaxed_in": "BEEF-vdW", "starting_structure": "a measured one from the Crystallography Open Database", "before_relaxation": {"space_group": "P2_12_12_1", "cell": {"a": 7.905, "b": 12.766, "c": 18.474}, "sites": [["Cs", "4a", 0.2457, 0.1827, 0.1551], ["Cs", "4a", 0.2492, 0.8699, 0.0535], ["Mg", "4a", 0.0204, 0.9972, 0.3473], ["Sn", "4a", 0.0065, 0.482, 0.6519], ["Sn", "4a", 0.2327, 0.4298, 0.9848], ["Sn", "4a", 0.2371, 0.4483, 0.3198], ["Se", "4a", 0.0085, 0.1151, 0.9523], ["Se", "4a", 0.0126, 0.1069, 0.7389], ["Se", "4a", 0.027, 0.8819, 0.2333], ["Se", "4a", 0.0344, 0.8746, 0.458], ["Se", "4a", 0.2313, 0.6232, 0.1569], ["Se", "4a", 0.2395, 0.6228, 0.9497], ["Se", "4a", 0.2435, 0.8651, 0.8513], ["Se", "4a", 0.2442, 0.6418, 0.3559]]}}, "measured": ["Measured at an unlisted temperature: a = 7.905 Å, b = 12.766 Å and c = 18.474 Å (Morris et al., Chemistry of Materials, 2013; COD 4001811). The relaxed volume is 13.3% larger. In the measured cell, the relaxed fractional coordinates put every atom within 0.16 Å of its measured place. One Cs atom's nearest Cs in the measured crystal lies at 4.41 Å, and in the relaxed one those two lie 4.84 Å apart. Either the calculation or the measurement may be at fault, since published coordinates are often much less sure than the cell."], "notes_on_the_results": {"notes": ["Relaxed Cs₂MgSn₃Se₈: space group P2_12_12_1, 56 atoms in the primitive cell, 37.73 Å³ per atom, 4.02 g/cm³", "Neighbours: Cs1 has 9 Se at 3.84 to 4.42 Å [2 more Se at 4.79 to 4.83 Å]. Cs2 has 9 Se at 3.86 to 4.22 Å. Mg has 4 Se (3 at 2.62 and 1 at 2.63 Å) [MgSe₄ tetrahedron, angles 99 to 115°]. Sn1, Sn2 and Sn3 have 4 Se at 2.51 to 2.64 Å [SnSe₄ tetrahedron, angles 96 to 118°]. Se1 and Se6 have 2 Sn at 2.60 to 2.64 Å (83 to 99° apart) and 3 Cs at 3.93 to 4.42 Å. Se2 and Se8 have 2 Sn at 2.59 to 2.64 Å (84 to 98° apart) and 2 Cs at 4.02 to 4.24 Å. Se3 and Se7 have 1 Sn at 2.51 to 2.54 Å, 1 Mg at 2.62 Å and 2 Cs at 3.84 to 4.01 Å. Se4 has 1 Sn at 2.52 Å, 1 Mg at 2.63 Å and 3 Cs (1 at 4.05, 1 at 4.22 and 1 at 4.29 Å). Se5 has 1 Sn at 2.53 Å, 1 Mg at 2.62 Å and 1 Cs at 3.86 Å. The shortest Sn–Sn distance is 3.48 Å and Mg–Sn 3.86 Å.", "Formation energy: −0.787 eV per atom, from bcc Cs (space group Im-3m), hcp Mg (space group P6_3/mmc), grey Sn (space group Fd-3m) and trigonal Se (space group P3_121).", "Magnetism: no moments survive from a start with parallel spins.", "Band gap (BEEF-vdW): 1.33 eV, direct, at Γ."]}, "run_times": {"this_calculation": ["The learned potential PET-MAD, first guess at the structure, which DFT may not use (56 atoms): 27 s on 4 vCPUs (AMD EPYC).", "VASP, BEEF-vdW single point (56 atoms, 4 k-points, spin-polarised, light settings): 21 min on 32 vCPUs (Intel Xeon).", "The learned potential PET-OMat, finite-difference Hessian to precondition DFT's relaxation, 2 runs (56 atoms): 18 s each on 4 vCPUs (AMD EPYC).", "VASP, BEEF-vdW relaxation, 2 runs (56 atoms): 72 min (12 k-points, 4 steps) and 2.1 h (4 k-points, 10 steps) on 32 vCPUs (AMD EPYC).", "VASP, BEEF-vdW single point with band energies (56 atoms, 6 k-points, bands at 76 k-points): 3.9 h on 32 vCPUs (AMD EPYC).", "Together these used 240 vCPU-hours."]}}